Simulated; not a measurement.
{"formula": "Mn3SiC", "space_group": "Cmcm", "property": "orbital make-up of the electronic states", "method": {"name": "r²SCAN, with Löwdin's projections of the states", "program": "our DFT code", "known_error": "In our tests on 61 crystals, our DFT code and VASP agreed within 0.05 eV on a centre and 1 point on a share nine times in ten, but another choice of orbitals often changes a share by 10 to 60% of itself, and typically moves a centre by 0.1 eV, or by 0.3 for an early metal's d and 0.7 for a metal's p."}, "notes": ["Our DFT code projects the states on free atoms' orbitals, made orthogonal by Löwdin's method, and our own script averages over energy, so counts and shares are approximate.", "A shell's centre is the mean energy of the middle 80% of its filled states, over all its element's atoms, and its marks are the means around their 10% and 90% points. Its count includes its share of the bonds, so a formally empty shell has one too.", "Energies are from the Fermi level, and states are counted down to −12 eV, or −17 for Si 3p and C 2p. A shell may have gaps between its marks, so its centre is a mean and needn't be a level. Weight in a distant band can pull a mark far out, and the centre too.", "Densities of states are of both spins, and are converged to about 5%, except beside narrow peaks and in dips. Those at the Fermi level are averaged over about 0.1 eV, so beside a steep edge they take in its tail.", "The rest of the states lies in shells that aren't named, such as most elements' outer s, or in no orbital, as between the atoms. Most metals' empty p shells aren't projected on, so their neighbours' counts and shares take in part of that weight.", "The remaining notes are on the crystal's structure and ground state.", "r²SCAN can give a metal moments that are too large, or that the real one lacks, and can choose the wrong order."], "structure": {"cell": {"a": 2.898, "b": 9.942, "c": 7.57}, "sites": [["Mn", "4c", 0, 0.0494, 0.25], ["Mn", "8f", 0, 0.3656, 0.0403], ["Si", "4c", 0, 0.7473, 0.25], ["C", "4a", 0, 0, 0]], "relaxed_in": "r²SCAN", "starting_structure": "a calculated one, made by putting other elements into a structure from the Materials Project or the Crystallography Open Database and relaxing it with the learned potential PET-OMat"}, "values": {"filled_shells": {"Mn 3d": {"electrons_per_atom": 5.8, "centre_eV": -2.66, "lower_mark_eV": -5.4, "upper_mark_eV": -0.9}, "Si 3p": {"electrons_per_atom": 3.1, "centre_eV": -4.35, "lower_mark_eV": -7.5, "upper_mark_eV": -1.9}, "C 2p": {"electrons_per_atom": 3.4, "centre_eV": -5.14, "lower_mark_eV": -6.9, "upper_mark_eV": -2.8}}, "states_at_the_fermi_level_per_eV_per_atom": 0.35, "mean_states_per_eV_per_atom_in_ranges_from_the_fermi_level": {"−1.5 to 0 eV": 0.67, "−0.3 to 0 eV": 0.37, "0 to 0.3 eV": 0.33, "0 to 1.5 eV": 0.56}, "shares_at_the_fermi_level_percent": {"Mn 3d": 79, "Si 3p": 7, "C 2p": 6, "the rest": 8}, "states_at_the_fermi_level_per_eV_per_atom_of_its_element": {"Mn 3d": 0.47, "Si 3p": 0.13, "C 2p": 0.1}}, "ground_state": {"method": "r²SCAN", "program": "our DFT code", "energy_above_hull_meV_per_atom": 0, "magnetic_order": "ferromagnetic"}, "notes_on_the_results": {"notes": ["Within 1.5 eV of the Fermi level the density of states, per eV and atom and averaged over about 0.1 eV, is highest (1.40) at −1.45 eV. It stays above half of that from −2.33 to −1.07 eV, which reaches beyond those 1.5 eV. Within 1.5 eV of the Fermi level it is lowest (0.33) at +0.15 eV."]}, "run_times": {"this_property": ["Our DFT code, r²SCAN single point with density of states (10 atoms, 845 k-points, 5,184-point k-mesh for the density of states, spin-polarised): 3.1 min on 16 vCPUs (Intel Xeon)."]}}